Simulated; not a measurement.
{"material": "amorphous Ga₀.₆Zr₀.₄O₁.₂₄N₀.₃₁ on Si", "family": "amorphous insulators on silicon, germanium and other cubic channels", "design": {"channel": "Si", "host": "Ga", "guest": "Zr", "share": 0.4, "nitrogen": 0.2}, "what": "one cell of amorphous Ga₀.₆Zr₀.₄O₁.₂₄N₀.₃₁", "formula": "Ga27Zr18N13O57", "method": "Quenched from the melt with the learned potential PET-MAD, which also gave the vibrations, and relaxed with its cell in r²SCAN (our DFT code). The gap with vibrations is from one snapshot, so its difference from the gap at rest is noisy. A gap is at Γ. It passes over one filled level for every 20 anions, and up to as many empty ones that are spread over fewer than ten atoms. The optical permittivity is from r²SCAN in VASP.", "check_against_measurements": {"summary": "This method failed its check, against internal photoemission from one group on 12 channels and photoemission from seven groups on silicon. Between channels, a change in the insulator's conduction edge over the channel's valence edge was 0.68 eV off (root mean square), where 0.5 was allowed and predicting no change gives 0.70. A change of insulator was 0.69 eV off for electrons, against 0.64, and 0.87 for holes, against 0.92. Without silica, both were about twice as far off as predicting no change. Against internal photoemission, the conduction edges of insulators other than silica lay 0.5 eV too low on silicon, on average, and 0.5 eV too high on germanium. Barriers for holes were 0.7 eV too high on average, and Al₂O₃'s and HfO₂'s on silicon 0.9 to 2.3 eV too high. Nine of the alloy channels weren't compared, SiGe among them. The channel's gap, which the barrier for electrons subtracts, is unchecked, as are the density, the permittivity and the bonds.", "properties": {}}, "caveats": ["By our own rule, a cell is partly crystallised if its cations' strongest Bragg peak is over half a perfect crystal's. Glassy ones have 0.15 to 0.4 of it, and some lie between.", "The hybrid's gaps of these glasses can miss those of real films by about 2 eV either way. Silica's is 9.9 eV against a measured 8.9 (Afanas'ev and Stesmans, 2000)."], "quench_ps": 14.1, "partly_crystallised": false, "density_g_cm3": 5.026, "optical_permittivity_zz": 4.212, "gap_ev": {"r2scan": 3.295, "hse06": 4.221, "dielectric_dependent_pbe0": 4.848, "dielectric_dependent_pbe0_with_vibrations": 4.561}, "cations": {"Ga": {"anions_around": 4.185, "median_bond_angstrom": 1.901}, "Zr": {"anions_around": 6.444, "median_bond_angstrom": 2.151}}, "largest_force_left_ev_angstrom": 0.046, "structure_from_learned_potential": {"lattice_angstrom": [[11.533, 0.0, 0.0], [0.0, 11.533, 0.0], [0.0, 0.0, 11.533]], "sites_fractional": [["O", 0.0156, 0.602, 0.8025], ["O", 0.9217, 0.9824, 0.9999], ["O", 0.628, 0.5539, 0.692], ["O", 0.5125, 0.5278, 0.457], ["Ga", 0.3219, 0.2096, 0.1098], ["O", 0.9306, 0.6479, 0.5774], ["O", 0.8502, 0.7666, 0.183], ["Ga", 0.8752, 0.241, 0.2291], ["Zr", 0.9044, 0.2516, 0.7131], ["Ga", 0.7276, 0.3588, 0.4653], ["N", 0.9562, 0.8585, 0.7622], ["Ga", 0.2843, 0.7249, 0.7747], ["Ga", 0.0189, 0.9772, 0.8653], ["O", 0.1783, 0.7333, 0.6594], ["Ga", 0.1075, 0.1328, 0.6308], ["O", 0.7746, 0.2207, 0.0888], ["Ga", 0.6572, 0.5977, 0.4246], ["Zr", 0.3772, 0.4801, 0.8526], ["Ga", 0.9661, 0.8819, 0.1232], ["Ga", 0.9725, 0.9556, 0.6238], ["O", 0.8296, 0.4164, 0.7976], ["N", 0.7098, 0.4443, 0.0529], ["O", 0.1924, 0.2513, 0.0248], ["O", 0.0669, 0.4453, 0.4374], ["Ga", 0.4696, 0.3798, 0.3901], ["Zr", 0.2819, 0.883, 0.5611], ["O", 0.5506, 0.7686, 0.8425], ["N", 0.0045, 0.9415, 0.2686], ["O", 0.5733, 0.1362, 0.7258], ["N", 0.2972, 0.7379, 0.9371], ["O", 0.3398, 0.6185, 0.3015], ["Ga", 0.6283, 0.1743, 0.583], ["O", 0.1586, 0.9893, 0.945], ["Zr", 0.5888, 0.2996, 0.1142], ["Zr", 0.5275, 0.9991, 0.1135], ["O", 0.0407, 0.6654, 0.3413], ["Zr", 0.6802, 0.7767, 0.2187], ["Ga", 0.4703, 0.7272, 0.9801], ["N", 0.0286, 0.742, 0.0441], ["O", 0.1415, 0.9779, 0.6123], ["O", 0.4907, 0.9961, 0.8786], ["N", 0.7827, 0.5086, 0.4953], ["O", 0.1754, 0.3791, 0.2302], ["O", 0.7649, 0.3424, 0.2978], ["Ga", 0.9369, 0.5454, 0.4288], ["Zr", 0.5499, 0.9094, 0.4581], ["O", 0.3962, 0.9836, 0.4848], ["O", 0.5132, 0.3829, 0.2383], ["N", 0.5831, 0.2767, 0.4543], ["N", 0.7849, 0.6622, 0.882], ["O", 0.288, 0.1662, 0.2564], ["Zr", 0.4622, 0.1838, 0.8724], ["Ga", 0.053, 0.8271, 0.3767], ["Zr", 0.7632, 0.072, 0.9811], ["O", 0.7475, 0.7438, 0.6684], ["Zr", 0.1037, 0.4089, 0.0684], ["O", 0.2004, 0.8228, 0.4273], ["O", 0.3049, 0.1287, 0.8277], ["O", 0.7918, 0.1144, 0.295], ["O", 0.3059, 0.3751, 0.4141], ["Ga", 0.3843, 0.6282, 0.4528], ["Ga", 0.6652, 0.5883, 0.9791], ["O", 0.5564, 0.1483, 0.2159], ["Ga", 0.9345, 0.6476, 0.9426], ["O", 0.5754, 0.8837, 0.6373], ["O", 0.5019, 0.5623, 0.9485], ["O", 0.3771, 0.0786, 0.0395], ["O", 0.7658, 0.27, 0.5999], ["O", 0.7346, 0.9606, 0.8322], ["N", 0.046, 0.1319, 0.7891], ["O", 0.964, 0.3128, 0.1177], ["O", 0.1427, 0.5779, 0.152], ["O", 0.9501, 0.5152, 0.0315], ["Ga", 0.8094, 0.7776, 0.5202], ["Ga", 0.027, 0.7202, 0.6892], ["Ga", 0.088, 0.4556, 0.8035], ["Zr", 0.8544, 0.3507, 0.9731], ["N", 0.9471, 0.1135, 0.5753], ["O", 0.3353, 0.8765, 0.7457], ["Ga", 0.7602, 0.4806, 0.2074], ["Zr", 0.9173, 0.0458, 0.3919], ["O", 0.1874, 0.231, 0.5337], ["Ga", 0.6366, 0.1456, 0.3526], ["O", 0.0062, 0.1957, 0.329], ["Ga", 0.7942, 0.813, 0.8102], ["O", 0.5972, 0.1481, 0.9919], ["O", 0.5589, 0.9028, 0.2697], ["O", 0.2455, 0.5656, 0.5059], ["Ga", 0.5901, 0.9762, 0.7603], ["Zr", 0.5452, 0.7099, 0.6857], ["O", 0.6915, 0.9466, 0.0859], ["Ga", 0.1639, 0.1583, 0.8982], ["O", 0.6089, 0.7099, 0.0746], ["N", 0.6785, 0.7607, 0.4255], ["Zr", 0.1773, 0.2483, 0.3478], ["O", 0.395, 0.6129, 0.7347], ["O", 0.0283, 0.3496, 0.9045], ["O", 0.4309, 0.754, 0.5356], ["O", 0.2061, 0.5071, 0.9455], ["Zr", 0.3284, 0.9381, 0.9179], ["O", 0.0271, 0.3761, 0.6652], ["O", 0.9036, 0.5257, 0.262], ["O", 0.4268, 0.8645, 0.0589], ["Ga", 0.9763, 0.6452, 0.1816], ["Zr", 0.1943, 0.539, 0.3226], ["Ga", 0.1791, 0.6692, 0.0199], ["O", 0.827, 0.2007, 0.868], ["O", 0.669, 0.5977, 0.2634], ["O", 0.2332, 0.4391, 0.7339], ["Zr", 0.1883, 0.4115, 0.5671], ["O", 0.4542, 0.344, 0.7985], ["N", 0.9307, 0.8771, 0.4871], ["N", 0.6589, 0.0463, 0.4811], ["O", 0.4311, 0.3021, 0.0263], ["Zr", 0.7937, 0.5534, 0.6962]]}, "structure_after_r2scan": {"lattice_angstrom": [[11.472, 0.042, 0.199], [0.042, 11.601, 0.062], [0.199, 0.062, 11.469]], "sites_fractional": [["O", 0.0224, 0.6021, 0.804], ["O", 0.9183, 0.9831, 0.9999], ["O", 0.6278, 0.5566, 0.6914], ["O", 0.5111, 0.5267, 0.4597], ["Ga", 0.3156, 0.209, 0.111], ["O", 0.9327, 0.6456, 0.5811], ["O", 0.8468, 0.7692, 0.1839], ["Ga", 0.8749, 0.2382, 0.2264], ["Zr", 0.9047, 0.2498, 0.7094], ["Ga", 0.7298, 0.3596, 0.4661], ["N", 0.9574, 0.8563, 0.7651], ["Ga", 0.2839, 0.7287, 0.7765], ["Ga", 0.0201, 0.9763, 0.8638], ["O", 0.1817, 0.7364, 0.6597], ["Ga", 0.109, 0.1291, 0.6291], ["O", 0.772, 0.2223, 0.0853], ["Ga", 0.6581, 0.5965, 0.4284], ["Zr", 0.3795, 0.4809, 0.8512], ["Ga", 0.9638, 0.8833, 0.1227], ["Ga", 0.971, 0.9538, 0.6254], ["O", 0.8306, 0.4178, 0.7972], ["N", 0.7101, 0.444, 0.0548], ["O", 0.1898, 0.2515, 0.0247], ["O", 0.07, 0.443, 0.434], ["Ga", 0.4714, 0.3798, 0.3937], ["Zr", 0.2823, 0.8816, 0.5582], ["O", 0.5506, 0.7717, 0.8423], ["N", 0.9997, 0.9409, 0.2686], ["O", 0.5757, 0.1328, 0.7257], ["N", 0.2978, 0.7427, 0.9387], ["O", 0.344, 0.6193, 0.3008], ["Ga", 0.6331, 0.1714, 0.5816], ["O", 0.1557, 0.9914, 0.9468], ["Zr", 0.5855, 0.2994, 0.1115], ["Zr", 0.5214, 0.9992, 0.1158], ["O", 0.0406, 0.6673, 0.3441], ["Zr", 0.6757, 0.774, 0.2178], ["Ga", 0.4685, 0.7277, 0.9823], ["N", 0.0268, 0.7408, 0.0441], ["O", 0.1409, 0.9753, 0.6106], ["O", 0.4885, 0.9975, 0.8808], ["N", 0.7843, 0.5083, 0.4972], ["O", 0.1786, 0.3798, 0.2267], ["O", 0.7708, 0.3434, 0.3003], ["Ga", 0.9389, 0.5439, 0.4277], ["Zr", 0.5545, 0.9121, 0.4585], ["O", 0.4, 0.9854, 0.4861], ["O", 0.5181, 0.383, 0.2405], ["N", 0.5855, 0.2761, 0.4558], ["N", 0.7861, 0.6599, 0.8834], ["O", 0.2789, 0.164, 0.2585], ["Zr", 0.4616, 0.1839, 0.8717], ["Ga", 0.0545, 0.8291, 0.3767], ["Zr", 0.7607, 0.0722, 0.9793], ["O", 0.7471, 0.7447, 0.6715], ["Zr", 0.1039, 0.4101, 0.0675], ["O", 0.2027, 0.8275, 0.4231], ["O", 0.3052, 0.1331, 0.8269], ["O", 0.7908, 0.1117, 0.2854], ["O", 0.3064, 0.3773, 0.4115], ["Ga", 0.3837, 0.629, 0.4541], ["Ga", 0.663, 0.5858, 0.9814], ["O", 0.5528, 0.148, 0.2175], ["Ga", 0.9345, 0.6455, 0.9441], ["O", 0.5764, 0.8857, 0.6365], ["O", 0.5004, 0.5631, 0.9478], ["O", 0.3727, 0.0784, 0.0416], ["O", 0.7675, 0.2689, 0.598], ["O", 0.7349, 0.96, 0.8319], ["N", 0.0469, 0.1306, 0.7881], ["O", 0.9644, 0.3101, 0.1152], ["O", 0.142, 0.579, 0.1529], ["O", 0.9511, 0.5109, 0.0277], ["Ga", 0.8092, 0.7769, 0.521], ["Ga", 0.0286, 0.7192, 0.6887], ["Ga", 0.0885, 0.4545, 0.7995], ["Zr", 0.8558, 0.3504, 0.9716], ["N", 0.9469, 0.1107, 0.5765], ["O", 0.3337, 0.8798, 0.7461], ["Ga", 0.7625, 0.4797, 0.2072], ["Zr", 0.9087, 0.0449, 0.3932], ["O", 0.187, 0.2307, 0.5316], ["Ga", 0.6366, 0.1487, 0.3496], ["O", 0.001, 0.1945, 0.3312], ["Ga", 0.7937, 0.811, 0.8133], ["O", 0.5945, 0.1466, 0.9918], ["O", 0.5566, 0.9003, 0.2719], ["O", 0.2419, 0.5673, 0.5051], ["Ga", 0.5908, 0.9728, 0.7623], ["Zr", 0.5465, 0.7125, 0.6851], ["O", 0.6859, 0.9458, 0.0837], ["Ga", 0.1605, 0.1614, 0.8972], ["O", 0.6047, 0.7068, 0.0763], ["N", 0.6788, 0.7588, 0.4289], ["Zr", 0.1687, 0.2513, 0.3489], ["O", 0.3954, 0.6168, 0.735], ["O", 0.034, 0.347, 0.9027], ["O", 0.4314, 0.7543, 0.5344], ["O", 0.2107, 0.5093, 0.9453], ["Zr", 0.3259, 0.9382, 0.9206], ["O", 0.0286, 0.376, 0.6633], ["O", 0.9051, 0.5277, 0.2609], ["O", 0.4246, 0.8647, 0.0619], ["Ga", 0.9774, 0.6509, 0.1866], ["Zr", 0.1994, 0.5378, 0.3196], ["Ga", 0.1793, 0.6681, 0.0189], ["O", 0.8263, 0.2019, 0.865], ["O", 0.6708, 0.5967, 0.2659], ["O", 0.2376, 0.436, 0.7315], ["Zr", 0.1911, 0.4105, 0.5657], ["O", 0.4595, 0.3451, 0.7993], ["N", 0.9302, 0.877, 0.4902], ["N", 0.6693, 0.0465, 0.476], ["O", 0.4285, 0.3014, 0.0285], ["Zr", 0.7942, 0.5549, 0.6964]]}, "run_times": ["r²SCAN and HSE06 on the channel's crystal in our DFT code (8 atoms): 26 s on 16 vCPUs (Intel Xeon).", "melt, quench and vibrations of the glass with PET-MAD, 6 runs (115 atoms): 1,080 to 1,860 s each on 4 vCPUs (Intel Xeon).", "r²SCAN relaxation of the glass in our DFT code, 6 runs (115 atoms): 143 to 589 s each on 16 vCPUs (AMD EPYC, Intel Xeon).", "levels of the glass in our DFT code, once with HSE06 and twice with dielectric-dependent PBE0, 6 runs (115 atoms): 314 to 599 s each on 16 vCPUs (AMD EPYC, Intel Xeon).", "melt and quench of the insulator on the channel with PET-MAD, 10 runs (230 atoms): 1,176 to 1,352 s each on 16 vCPUs (AMD EPYC, Intel Xeon).", "r²SCAN relaxation of the stack in our DFT code, 10 runs (230 atoms): 109 to 415 s each on 16 vCPUs (AMD EPYC, Intel Xeon)."]}